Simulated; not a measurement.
{"material": "Hf₂Ni on InAlAs₂(001)", "family": "metallic compounds on III–V and II–VI semiconductors", "design": {"semiconductor": "InAlAs2", "face": "(001)", "contact": "Hf2Ni"}, "name": "Hf₂Ni on InAlAs₂(001)", "semiconductor": "InAlAs2", "semiconductor_face": "(001)", "contact": "Hf2Ni", "contact_structure": "relaxed from COD 1524523", "contact_space_group": "I4/mcm", "spin": "none, so any magnetic order is left out", "terminating_element": null, "segregated_element": null, "method": "Periodic cells of alternating semiconductor and contact, each with two interfaces and its own orientation of the contact, which takes the strain. The learned potential PET-MAD chose each cell's endings and arrangement. Our DFT code then relaxed all but the semiconductor's middle in r²SCAN (PAW, 480 eV). A barrier joins r²SCAN's Fermi level to the bulk's HSE06 band edges through the electrostatic potential in that middle, with spin–orbit coupling in the valence edge. It and the interface energy are means of the cell's two interfaces. The interface energy is against the bulk semiconductor and the strained contact, whose strain energy is the learned potential's, at the chemical potentials given, which are in the middle of any range that is left free, and against the pure element for any added atoms. That with no reservoir has each cell at the potentials that favour it least, of those that the two crystals allow with the difference between the two mixed elements held as given. A relaxation has settled once its forces are under 0.12 eV/Å and the next step promises under 0.03 eV, or once they are under 0.35 eV/Å and two steps have gained under 0.03 eV.", "check_against_measurements": {"summary": "This method failed its comparison with measurements on such contacts. Against 47 published barriers of cleanly laid contacts on III–V crystals, nearly all pure metals and two on an antimony-covered face, it was 0.30 eV off (root mean square), and 0.19 eV too low on average. The difference between two contacts on one crystal was 0.22 eV off, which is worse than the 0.17 eV of predicting none, though the difference between two semiconductors under one metal did beat that. These compounds, the ordered alloys and interface energies are unchecked. So these values are this method's, and aren't known to be a real contact's.", "properties": {}}, "notes": ["arsenic's chemical potential is against its layers as r²SCAN relaxed them, which lie much further apart than in grey arsenic", "every interface is clean and at 0 K; the search lets the outer 3 to 4 Å of each crystal mix, which for a reactive metal can take up most or all of the contact, as that may be only 11 Å thick", "the search is short and can miss the lowest arrangement, and the barriers have no image lowering or band bending", "the k-mesh is shifted to leave out the zone's centre, so states at a band's very edge aren't sampled; a negative barrier means that the Fermi level lies in the band, and its size is rough", "VASP supplied the band edges' small steps from the k-mesh to the true extrema, and the spin–orbit shift", "the two mixed elements' chemical potentials differ as the energies of formation of InAs and AlAs do, or as nearly as the contact allows", "InAlAs₂ is an ordered crystal, which stands for the alloy with equal parts"], "caution": "Some of these results are doubtful; see the notes after them.", "electron_barrier_eV": 0.63, "hole_barrier_eV": 0.73, "hse06_band_gap_eV": 1.36, "interface_energy_J_per_m2": 0.04, "interface_energy_with_no_reservoir_J_per_m2": 0.23, "values_are": "means over the cells", "cells_without_a_result": 0, "barrier_standard_error_eV": 0.16, "barrier_standard_error_is": "from these cells' scatter", "chemical_potentials_against_the_elements_eV": {"In": -0.37, "Al": -0.85, "As": -0.37, "Hf": -0.24, "Ni": -0.48}, "cells": [{"contact_face": "(101)", "contact_strains_percent": [0.8, -2.2], "area_angstrom2": 103.6, "formula": "Al21As49Hf65In24Ni31", "electron_barrier_eV": 0.79, "hole_barrier_eV": 0.57, "interface_energy_J_per_m2": -0.07, "rough_electron_barriers_at_the_semiconductors_upper_and_lower_faces_from_the_field_in_its_middle_eV": [0.72, 0.85], "depth_of_the_deepest_atom_whose_bonding_differs_from_the_bulks_angstrom": 4.0, "k_mesh": [4, 2, 1], "largest_force_eV_per_angstrom": 0.079, "relaxation_settled": true, "thickest_mixed_layer_angstrom": 1.9, "contact_atoms": 96, "contact_atoms_over_3.6_angstrom_from_the_semiconductors": 62, "structure_from_the_learned_potential": {"lattice_angstrom": [[8.311, 0.0, 0.0], [0.0, 12.467, 0.0], [-2.64, -2.909, 39.226]], "species": ["Hf", "Hf", "Hf", "Hf", "Ni", "Ni", "Ni", "Ni", "Hf", "Hf", "Hf", "Hf", "Hf", "Hf", "Hf", "Hf", "Ni", "Ni", "Ni", "Ni", "Hf", "Hf", "Hf", "Hf", "As", "As", "As", "As", "As", "As", "In", "Hf", "In", "In", "In", "In", "In", "As", "As", "As", "As", "As", "As", "Al", "Al", "Al", "Al", "Al", "Al", "As", "As", "As", "As", "As", "As", "In", "In", "In", "In", "In", "In", "As", "As", "As", "As", "As", "As", "Al", "Al", "Al", "Al", "Al", "Al", "As", "As", "As", "As", "As", "As", "In", "In", "In", "In", "In", "In", "As", "As", "As", "As", "As", "As", "Al", "Al", "Al", "Al", "Al", "Al", "As", "As", "As", "As", "As", "As", "In", "In", "In", "In", "In", "In", "As", "Al", "As", "As", "As", "Al", "Al", "As", "As", "Hf", "Hf", "Hf", "Hf", "Ni", "Ni", "As", "Hf", "Ni", "Hf", "Hf", "Hf", "Hf", "Hf", "Hf", "Hf", "Ni", "Ni", "Ni", "Ni", "Hf", "Hf", "Hf", "Hf", "Hf", "Hf", "Hf", "Hf", "Ni", "Ni", "Ni", "Ni", "Hf", "Hf", "Hf", "Hf", "Hf", "Hf", "Hf", "Hf", "Ni", "Ni", "Ni", "Ni", "Hf", "Hf", "Hf", "Hf", "Hf", "Hf", "Hf", "Hf", "Ni", "Ni", "Ni", "Ni", "Hf", "Hf", "Hf", "Hf", "Hf", "Hf", "Hf", "Hf", "Ni", "Ni", "Ni", "Ni", "Hf", "Hf", "Hf", "Hf"], "cartesian_positions_angstrom": [[1.063, 4.798, -15.799], [5.255, 7.904, -15.684], [5.239, 1.684, -15.788], [1.073, 11.042, -15.818], [2.694, 8.97, -15.462], [-1.471, 12.047, -15.477], [-1.458, 5.798, -15.386], [2.686, 2.734, -15.498], [4.359, 11.036, -15.261], [0.174, 7.929, -15.204], [0.195, 1.694, -15.309], [4.374, 4.811, -15.219], [2.702, 6.901, -13.829], [-1.469, 9.996, -13.67], [-1.462, 3.685, -13.665], [2.731, 0.739, -13.792], [4.425, 8.984, -13.364], [0.285, 5.826, -13.437], [0.236, 12.023, -13.534], [4.419, 2.722, -13.477], [6.095, 0.643, -13.069], [1.884, 10.03, -13.066], [1.89, 3.794, -13.037], [6.035, 6.876, -12.865], [4.246, 11.297, -12.538], [0.219, 7.992, -12.441], [0.336, 1.714, -12.599], [4.227, 4.932, -12.441], [-0.589, 4.793, -11.462], [3.206, 8.121, -11.48], [-0.45, 11.278, -11.106], [1.758, 6.009, -10.711], [6.229, 1.922, -10.373], [5.755, 9.194, -10.742], [6.153, 6.399, -9.809], [2.03, 2.844, -10.14], [2.224, 10.312, -10.022], [4.396, 10.277, -8.62], [8.322, 10.48, -8.535], [8.275, 2.152, -8.625], [4.146, 2.048, -8.704], [0.152, 6.327, -8.539], [3.793, 6.059, -8.685], [0.092, 0.102, -7.244], [8.276, 4.197, -7.234], [8.272, 8.35, -7.205], [4.268, -0.014, -7.322], [4.115, 4.083, -7.258], [4.065, 8.182, -7.306], [6.304, 0.014, -5.907], [6.194, 4.165, -5.906], [6.159, 8.288, -5.924], [2.184, -0.004, -5.928], [2.047, 4.137, -5.886], [2.048, 8.335, -5.887], [6.233, 10.389, -4.298], [6.233, 2.078, -4.298], [6.233, 6.233, -4.298], [2.078, 10.389, -4.298], [2.078, 2.078, -4.298], [2.078, 6.233, -4.298], [0.0, 10.389, -2.695], [0.0, 2.078, -2.695], [0.0, 6.233, -2.695], [4.156, 10.389, -2.695], [4.156, 2.078, -2.695], [4.156, 6.233, -2.695], [0.0, 0.0, -1.348], [8.311, 4.156, -1.348], [8.311, 8.311, -1.348], [4.156, 0.0, -1.348], [4.156, 4.156, -1.348], [4.156, 8.311, -1.348], [6.233, 0.0, 0.0], [6.233, 4.156, 0.0], [6.233, 8.311, 0.0], [2.078, 0.0, 0.0], [2.078, 4.156, 0.0], [2.078, 8.311, 0.0], [6.233, 10.389, 1.603], [6.233, 2.078, 1.603], [6.233, 6.233, 1.603], [2.078, 10.389, 1.603], [2.078, 2.078, 1.603], [2.078, 6.233, 1.603], [0.0, 10.389, 3.206], [0.0, 2.078, 3.206], [0.0, 6.233, 3.206], [4.156, 10.389, 3.206], [4.156, 2.078, 3.206], [4.156, 6.233, 3.206], [0.0, 0.0, 4.554], [8.311, 4.156, 4.554], [8.311, 8.311, 4.554], [4.156, 0.0, 4.554], [4.156, 4.156, 4.554], [4.156, 8.311, 4.554], [6.224, 0.094, 6.012], [6.209, 4.069, 5.918], [6.225, 8.231, 5.853], [2.105, 0.059, 5.955], [2.047, 4.26, 5.812], [2.131, 8.162, 5.961], [2.468, 10.345, 7.344], [6.407, 10.326, 7.352], [5.643, 6.159, 7.404], [2.132, 2.238, 7.461], [5.841, 2.169, 7.771], [2.77, 6.095, 7.66], [0.368, 9.82, 8.871], [3.661, 3.635, 9.295], [8.237, 2.681, 9.135], [7.396, 6.575, 9.402], [4.319, 9.955, 9.346], [6.606, 4.261, 10.168], [6.737, 10.2, 10.274], [2.824, 0.806, 10.46], [2.78, 6.974, 10.393], [1.082, 4.94, 10.7], [5.23, 1.965, 11.062], [5.265, 7.951, 11.005], [1.164, 11.294, 10.958], [2.814, 9.189, 11.331], [2.768, 2.976, 11.464], [6.932, -0.134, 11.505], [0.316, 8.199, 11.225], [6.908, 6.063, 11.657], [0.315, 1.957, 11.658], [4.342, 11.261, 11.762], [4.318, 4.97, 11.821], [6.882, 3.913, 13.153], [6.92, 9.998, 13.095], [2.727, 0.843, 13.23], [2.658, 7.104, 13.165], [4.406, 9.125, 13.374], [0.218, 6.146, 13.388], [4.375, 2.938, 13.471], [0.224, -0.205, 13.416], [1.746, 4.041, 13.657], [1.822, 10.159, 13.643], [5.949, 0.857, 13.874], [5.911, 7.026, 13.855], [0.194, 1.899, 15.124], [4.324, 11.208, 15.126], [0.205, 8.108, 15.175], [4.268, 4.975, 15.187], [1.83, 6.043, 15.517], [5.994, 2.934, 15.54], [1.818, -0.221, 15.496], [6.011, 9.135, 15.483], [7.646, 5.018, 15.865], [3.468, 1.892, 15.907], [7.627, 11.231, 15.8], [3.476, 8.127, 15.865], [1.82, 3.949, 17.239], [5.989, 0.818, 17.198], [1.829, 10.181, 17.207], [5.981, 7.056, 17.222], [3.464, 6.036, 17.578], [7.624, 2.925, 17.562], [3.465, -0.209, 17.558], [7.63, 9.154, 17.542], [0.946, 7.061, 17.931], [5.098, 3.945, 17.939], [0.952, 0.838, 17.898], [5.107, 10.174, 17.898], [7.618, 5.0, 19.277], [3.452, 1.886, 19.275], [7.619, 11.236, 19.242], [3.464, 8.121, 19.266], [0.945, 9.156, 19.605], [5.098, 6.029, 19.633], [0.944, 2.919, 19.631], [5.102, -0.197, 19.598], [6.743, 8.115, 19.953], [2.59, 4.998, 19.971], [6.738, 1.893, 19.954], [2.588, 11.244, 19.945], [0.935, 7.051, 21.296], [5.091, 3.933, 21.334], [0.947, 0.826, 21.3], [5.088, 10.164, 21.273], [2.577, 9.155, 21.644], [6.731, 6.038, 21.672], [2.583, 2.936, 21.691], [6.732, -0.182, 21.627], [0.083, 10.2, 22.013], [4.213, 7.058, 22.048], [0.093, 3.966, 22.056], [4.225, 0.849, 22.032]]}, "structure_relaxed_in_r2scan": {"lattice_angstrom": [[8.311, 0.0, 0.0], [0.0, 12.467, 0.0], [-2.646, -2.91, 39.222]], "species": ["Hf", "Hf", "Hf", "Hf", "Ni", "Ni", "Ni", "Ni", "Hf", "Hf", "Hf", "Hf", "Hf", "Hf", "Hf", "Hf", "Ni", "Ni", "Ni", "Ni", "Hf", "Hf", "Hf", "Hf", "As", "As", "As", "As", "As", "As", "In", "Hf", "In", "In", "In", "In", "In", "As", "As", "As", "As", "As", "As", "Al", "Al", "Al", "Al", "Al", "Al", "As", "As", "As", "As", "As", "As", "In", "In", "In", "In", "In", "In", "As", "As", "As", "As", "As", "As", "Al", "Al", "Al", "Al", "Al", "Al", "As", "As", "As", "As", "As", "As", "In", "In", "In", "In", "In", "In", "As", "As", "As", "As", "As", "As", "Al", "Al", "Al", "Al", "Al", "Al", "As", "As", "As", "As", "As", "As", "In", "In", "In", "In", "In", "In", "As", "Al", "As", "As", "As", "Al", "Al", "As", "As", "Hf", "Hf", "Hf", "Hf", "Ni", "Ni", "As", "Hf", "Ni", "Hf", "Hf", "Hf", "Hf", "Hf", "Hf", "Hf", "Ni", "Ni", "Ni", "Ni", "Hf", "Hf", "Hf", "Hf", "Hf", "Hf", "Hf", "Hf", "Ni", "Ni", "Ni", "Ni", "Hf", "Hf", "Hf", "Hf", "Hf", "Hf", "Hf", "Hf", "Ni", "Ni", "Ni", "Ni", "Hf", "Hf", "Hf", "Hf", "Hf", "Hf", "Hf", "Hf", "Ni", "Ni", "Ni", "Ni", "Hf", "Hf", "Hf", "Hf", "Hf", "Hf", "Hf", "Hf", "Ni", "Ni", "Ni", "Ni", "Hf", "Hf", "Hf", "Hf"], "cartesian_positions_angstrom": [[1.046, 4.815, -15.812], [5.228, 7.921, -15.715], [5.203, 1.684, -15.809], [1.058, 11.041, -15.815], [2.662, 8.961, -15.466], [-1.508, 12.03, -15.488], [-1.481, 5.799, -15.392], [2.665, 2.738, -15.504], [4.344, 11.034, -15.257], [0.184, 7.924, -15.174], [0.201, 1.705, -15.278], [4.357, 4.825, -15.224], [2.718, 6.886, -13.791], [-1.453, 9.982, -13.668], [-1.469, 3.697, -13.667], [2.731, 0.703, -13.816], [4.389, 8.988, -13.383], [0.302, 5.829, -13.437], [0.222, 12.021, -13.524], [4.416, 2.694, -13.497], [6.083, 0.659, -13.077], [1.866, 10.054, -13.054], [1.901, 3.784, -13.046], [6.061, 6.839, -12.926], [4.245, 11.313, -12.549], [0.216, 8.007, -12.428], [0.313, 1.714, -12.591], [4.25, 4.91, -12.466], [-0.573, 4.784, -11.46], [3.213, 8.121, -11.451], [-0.605, 11.34, -11.063], [1.747, 6.017, -10.683], [6.266, 1.846, -10.339], [5.751, 9.127, -10.788], [6.131, 6.386, -9.821], [2.06, 2.853, -10.143], [2.269, 10.378, -10.034], [4.451, 10.287, -8.629], [8.34, 10.484, -8.576], [8.301, 2.148, -8.618], [4.166, 2.05, -8.695], [0.125, 6.317, -8.522], [3.771, 6.061, -8.673], [0.106, 0.09, -7.24], [8.286, 4.192, -7.226], [8.276, 8.355, -7.204], [4.271, -0.024, -7.314], [4.12, 4.088, -7.25], [4.063, 8.206, -7.311], [6.311, 0.013, -5.907], [6.2, 4.164, -5.899], [6.161, 8.29, -5.92], [2.189, -0.004, -5.918], [2.054, 4.136, -5.875], [2.048, 8.335, -5.882], [6.233, 10.389, -4.298], [6.233, 2.078, -4.298], [6.233, 6.233, -4.298], [2.078, 10.389, -4.298], [2.078, 2.078, -4.298], [2.078, 6.233, -4.298], [0.0, 10.389, -2.695], [0.0, 2.078, -2.695], [0.0, 6.233, -2.695], [4.156, 10.389, -2.695], [4.156, 2.078, -2.695], [4.156, 6.233, -2.695], [0.0, 0.0, -1.348], [8.311, 4.156, -1.348], [8.311, 8.311, -1.348], [4.156, 0.0, -1.348], [4.156, 4.156, -1.348], [4.156, 8.311, -1.348], [6.233, 0.0, 0.0], [6.233, 4.156, 0.0], [6.233, 8.311, 0.0], [2.078, 0.0, 0.0], [2.078, 4.156, 0.0], [2.078, 8.311, 0.0], [6.233, 10.389, 1.603], [6.233, 2.078, 1.603], [6.233, 6.233, 1.603], [2.078, 10.389, 1.603], [2.078, 2.078, 1.603], [2.078, 6.233, 1.603], [0.0, 10.389, 3.206], [0.0, 2.078, 3.206], [0.0, 6.233, 3.206], [4.156, 10.389, 3.206], [4.156, 2.078, 3.206], [4.156, 6.233, 3.206], [0.0, 0.0, 4.554], [8.311, 4.156, 4.554], [8.311, 8.311, 4.554], [4.156, 0.0, 4.554], [4.156, 4.156, 4.554], [4.156, 8.311, 4.554], [6.224, 0.121, 6.005], [6.213, 4.078, 5.914], [6.229, 8.224, 5.852], [2.103, 0.068, 5.949], [2.045, 4.255, 5.802], [2.127, 8.169, 5.96], [2.482, 10.362, 7.356], [6.392, 10.342, 7.314], [5.635, 6.163, 7.43], [2.069, 2.247, 7.474], [5.815, 2.186, 7.786], [2.759, 6.082, 7.646], [0.326, 9.841, 8.831], [3.6, 3.572, 9.31], [8.197, 2.65, 9.145], [7.446, 6.545, 9.397], [4.393, 9.928, 9.312], [6.602, 4.266, 10.219], [6.722, 10.176, 10.289], [2.849, 0.763, 10.445], [2.842, 6.922, 10.411], [1.11, 4.948, 10.73], [5.229, 1.955, 11.035], [5.261, 7.927, 11.053], [1.143, 11.284, 10.946], [2.798, 9.18, 11.373], [2.759, 2.933, 11.536], [6.929, -0.15, 11.498], [0.326, 8.179, 11.246], [6.952, 6.066, 11.678], [0.323, 1.972, 11.657], [4.35, 11.238, 11.788], [4.286, 4.941, 11.877], [6.893, 3.938, 13.173], [6.958, 9.964, 13.086], [2.726, 0.829, 13.239], [2.693, 7.111, 13.183], [4.447, 9.122, 13.416], [0.267, 6.16, 13.415], [4.406, 2.93, 13.505], [0.242, -0.202, 13.418], [1.777, 4.023, 13.737], [1.869, 10.15, 13.688], [5.973, 0.867, 13.861], [5.954, 7.002, 13.88], [0.223, 1.885, 15.148], [4.345, 11.207, 15.132], [0.215, 8.103, 15.185], [4.311, 4.963, 15.221], [1.838, 6.047, 15.536], [6.016, 2.924, 15.55], [1.83, -0.24, 15.502], [6.018, 9.142, 15.485], [7.64, 5.02, 15.896], [3.469, 1.904, 15.928], [7.628, 11.237, 15.798], [3.477, 8.135, 15.888], [1.817, 3.961, 17.242], [5.995, 0.837, 17.209], [1.811, 10.194, 17.202], [5.977, 7.083, 17.237], [3.46, 6.037, 17.589], [7.635, 2.932, 17.576], [3.458, -0.211, 17.551], [7.63, 9.169, 17.548], [0.944, 7.069, 17.937], [5.098, 3.955, 17.953], [0.947, 0.847, 17.912], [5.109, 10.184, 17.896], [7.603, 5.001, 19.292], [3.443, 1.873, 19.273], [7.605, 11.232, 19.235], [3.457, 8.119, 19.264], [0.936, 9.16, 19.606], [5.088, 6.03, 19.639], [0.943, 2.922, 19.639], [5.09, -0.199, 19.601], [6.735, 8.111, 19.957], [2.58, 4.998, 19.993], [6.729, 1.898, 19.965], [2.581, 11.232, 19.954], [0.926, 7.067, 21.298], [5.077, 3.943, 21.351], [0.93, 0.831, 21.289], [5.088, 10.176, 21.289], [2.573, 9.166, 21.645], [6.712, 6.052, 21.675], [2.575, 2.95, 21.699], [6.722, -0.163, 21.624], [0.057, 10.211, 22.007], [4.206, 7.062, 22.036], [0.072, 3.988, 22.044], [4.221, 0.862, 22.038]]}}, {"contact_face": "(001)", "contact_strains_percent": [3.1, 3.1], "area_angstrom2": 86.3, "formula": "Al20As45Hf42In20Ni22", "electron_barrier_eV": 0.48, "hole_barrier_eV": 0.88, "interface_energy_J_per_m2": 0.14, "rough_electron_barriers_at_the_semiconductors_upper_and_lower_faces_from_the_field_in_its_middle_eV": [0.65, 0.3], "k_mesh": [4, 4, 1], "largest_force_eV_per_angstrom": 0.084, "relaxation_settled": true, "thickest_mixed_layer_angstrom": 1.3, "contact_atoms": 64, "contact_atoms_over_3.6_angstrom_from_the_semiconductors": 39, "structure_from_the_learned_potential": {"lattice_angstrom": [[4.156, 8.311, 0.0], [-8.311, 4.156, 0.0], [-1.962, 6.103, 38.111]], "species": ["Ni", "Ni", "Ni", "Ni", "Hf", "Hf", "Hf", "Hf", "Hf", "Hf", "Hf", "Hf", "Ni", "Ni", "As", "As", "As", "As", "As", "Hf", "In", "In", "In", "In", "In", "As", "As", "As", "As", "As", "Al", "Al", "Al", "Al", "Al", "As", "As", "As", "As", "As", "In", "In", "In", "In", "In", "As", "As", "As", "As", "As", "Al", "Al", "Al", "Al", "Al", "As", "As", "As", "As", "As", "In", "In", "In", "In", "In", "As", "As", "As", "As", "As", "Al", "Al", "Al", "Al", "Al", "As", "As", "As", "As", "As", "In", "In", "In", "In", "In", "As", "As", "As", "As", "As", "Al", "Al", "Al", "Hf", "Al", "Al", "As", "As", "As", "As", "As", "Ni", "Ni", "Ni", "Ni", "Hf", "Hf", "Hf", "Hf", "Hf", "Hf", "Hf", "Hf", "Ni", "Ni", "Ni", "Ni", "Hf", "Hf", "Hf", "Hf", "Hf", "Hf", "Hf", "Hf", "Ni", "Ni", "Ni", "Ni", "Hf", "Hf", "Hf", "Hf", "Hf", "Hf", "Hf", "Hf", "Ni", "Ni", "Ni", "Ni", "Hf", "Hf", "Hf", "Hf", "Hf", "Hf", "Hf", "Hf"], "cartesian_positions_angstrom": [[-2.078, 8.321, -15.359], [-4.155, 4.161, -15.235], [2.078, 6.239, -15.227], [0.001, 2.084, -15.001], [-5.853, 5.902, -13.939], [-2.455, 2.414, -13.944], [0.251, 4.519, -13.924], [3.907, 7.955, -13.923], [0.37, 7.912, -13.988], [-4.523, 8.719, -13.988], [-2.535, 5.854, -13.962], [-1.614, 10.775, -13.959], [2.08, 6.243, -12.753], [-4.158, 4.166, -12.707], [-2.076, 8.313, -12.909], [2.058, 8.597, -11.974], [-6.212, 8.046, -11.974], [-1.809, 4.243, -11.871], [-6.5, 4.07, -11.868], [0.005, 2.082, -11.739], [-2.175, 9.89, -10.383], [-1.961, 6.735, -10.389], [2.088, 6.243, -10.214], [-5.868, 6.096, -10.063], [-2.417, 2.226, -10.045], [0.012, 2.081, -8.774], [-0.001, 6.266, -8.65], [-4.141, 10.367, -8.645], [-3.879, 6.224, -8.525], [-0.26, 10.415, -8.523], [-4.152, 4.164, -7.174], [-4.167, 8.338, -7.226], [0.002, 0.002, -7.324], [0.006, 4.166, -7.326], [0.017, 8.297, -7.229], [-6.263, 4.173, -5.918], [-6.259, 8.303, -5.929], [2.109, 8.32, -5.929], [-2.041, 4.14, -5.919], [-2.074, 8.311, -5.904], [-2.078, 10.389, -4.298], [-6.233, 6.233, -4.298], [2.078, 6.233, -4.298], [-2.078, 2.078, -4.298], [-2.078, 6.233, -4.298], [-4.156, 2.078, -2.695], [-4.156, 6.233, -2.695], [-4.156, 10.389, -2.695], [0.0, 2.078, -2.695], [0.0, 6.233, -2.695], [-4.156, 4.156, -1.348], [-4.156, 8.311, -1.348], [0.0, 0.0, -1.348], [0.0, 4.156, -1.348], [0.0, 8.311, -1.348], [-6.233, 4.156, 0.0], [-6.233, 8.311, 0.0], [2.078, 8.311, 0.0], [-2.078, 4.156, 0.0], [-2.078, 8.311, 0.0], [-2.078, 10.389, 1.603], [-6.233, 6.233, 1.603], [2.078, 6.233, 1.603], [-2.078, 2.078, 1.603], [-2.078, 6.233, 1.603], [-4.156, 2.078, 3.206], [-4.156, 6.233, 3.206], [-4.156, 10.389, 3.206], [0.0, 2.078, 3.206], [0.0, 6.233, 3.206], [-4.156, 4.156, 4.554], [-4.156, 8.311, 4.554], [0.0, 0.0, 4.554], [0.0, 4.156, 4.554], [0.0, 8.311, 4.554], [-6.219, 4.155, 5.896], [-6.235, 8.342, 5.934], [2.06, 8.276, 5.876], [-2.076, 4.214, 5.907], [-2.072, 8.302, 5.942], [-2.076, 2.079, 7.38], [-6.15, 6.234, 7.488], [-2.25, 10.417, 7.516], [2.126, 6.275, 7.567], [-2.0, 6.243, 7.597], [0.01, 1.881, 8.961], [-0.015, 10.272, 8.969], [-4.087, 6.26, 9.198], [-4.218, 10.132, 9.21], [0.044, 6.103, 9.262], [-4.024, 4.069, 10.201], [0.198, 3.87, 10.275], [-4.224, 12.304, 10.28], [-0.288, 9.692, 11.507], [-3.85, 6.678, 11.691], [-0.44, 6.501, 11.709], [-3.108, 9.897, 11.937], [-6.316, 4.072, 11.855], [2.146, 8.51, 11.916], [-1.69, 3.987, 11.941], [-6.232, 7.854, 11.933], [-4.038, 4.047, 12.566], [0.064, 2.202, 12.679], [1.999, 6.128, 12.714], [-1.963, 8.08, 12.766], [-4.341, 12.024, 13.851], [-4.42, 8.645, 13.958], [-5.836, 5.803, 13.928], [-2.388, 5.816, 13.99], [-2.316, 2.253, 13.971], [0.425, 4.442, 14.0], [0.447, 7.815, 14.06], [-1.508, 10.636, 14.141], [0.104, 1.949, 15.197], [-4.018, 4.073, 15.251], [2.229, 6.127, 15.259], [-1.994, 8.184, 15.319], [-3.659, 9.994, 16.53], [-1.609, 3.728, 16.519], [2.54, 8.543, 16.496], [-3.792, 6.519, 16.532], [-6.442, 7.846, 16.515], [-0.126, 9.87, 16.589], [-0.284, 6.392, 16.56], [-6.488, 4.37, 16.498], [-1.976, 8.192, 17.86], [0.112, 1.962, 17.765], [2.202, 6.119, 17.814], [-4.039, 4.054, 17.804], [0.476, 7.885, 19.096], [-5.76, 5.794, 19.082], [-1.65, 10.638, 19.089], [0.432, 4.402, 19.088], [-2.276, 5.749, 19.086], [-4.355, 11.984, 19.087], [-4.405, 8.499, 19.088], [-2.329, 2.277, 19.09], [2.193, 6.114, 20.348], [-4.043, 4.04, 20.352], [-1.963, 8.19, 20.419], [0.118, 1.959, 20.281], [-3.687, 9.951, 21.661], [-1.545, 3.772, 21.646], [2.449, 8.608, 21.649], [-3.703, 6.465, 21.674], [-6.37, 7.769, 21.647], [-0.217, 9.912, 21.672], [-0.242, 6.425, 21.663], [-6.539, 4.291, 21.645]]}, "structure_relaxed_in_r2scan": {"lattice_angstrom": [[4.156, 8.311, 0.0], [-8.311, 4.156, 0.0], [-1.958, 6.127, 38.045]], "species": ["Ni", "Ni", "Ni", "Ni", "Hf", "Hf", "Hf", "Hf", "Hf", "Hf", "Hf", "Hf", "Ni", "Ni", "As", "As", "As", "As", "As", "Hf", "In", "In", "In", "In", "In", "As", "As", "As", "As", "As", "Al", "Al", "Al", "Al", "Al", "As", "As", "As", "As", "As", "In", "In", "In", "In", "In", "As", "As", "As", "As", "As", "Al", "Al", "Al", "Al", "Al", "As", "As", "As", "As", "As", "In", "In", "In", "In", "In", "As", "As", "As", "As", "As", "Al", "Al", "Al", "Al", "Al", "As", "As", "As", "As", "As", "In", "In", "In", "In", "In", "As", "As", "As", "As", "As", "Al", "Al", "Al", "Hf", "Al", "Al", "As", "As", "As", "As", "As", "Ni", "Ni", "Ni", "Ni", "Hf", "Hf", "Hf", "Hf", "Hf", "Hf", "Hf", "Hf", "Ni", "Ni", "Ni", "Ni", "Hf", "Hf", "Hf", "Hf", "Hf", "Hf", "Hf", "Hf", "Ni", "Ni", "Ni", "Ni", "Hf", "Hf", "Hf", "Hf", "Hf", "Hf", "Hf", "Hf", "Ni", "Ni", "Ni", "Ni", "Hf", "Hf", "Hf", "Hf", "Hf", "Hf", "Hf", "Hf"], "cartesian_positions_angstrom": [[-2.076, 8.316, -15.382], [-4.159, 4.158, -15.222], [2.077, 6.236, -15.195], [0.001, 2.085, -15.103], [-5.844, 5.92, -13.937], [-2.466, 2.395, -13.939], [0.223, 4.49, -13.911], [3.928, 7.98, -13.919], [0.399, 7.872, -13.984], [-4.558, 8.758, -13.985], [-2.532, 5.808, -13.937], [-1.625, 10.818, -13.939], [2.077, 6.237, -12.67], [-4.157, 4.158, -12.659], [-2.081, 8.312, -12.991], [2.094, 8.561, -11.958], [-6.25, 8.068, -11.957], [-1.783, 4.182, -11.868], [-6.535, 4.126, -11.869], [0.002, 2.079, -11.658], [-2.141, 9.867, -10.453], [-2.009, 6.754, -10.452], [2.077, 6.237, -10.134], [-5.861, 6.105, -10.038], [-2.438, 2.203, -10.026], [0.006, 2.078, -8.724], [-0.058, 6.251, -8.65], [-4.096, 10.371, -8.653], [-3.868, 6.217, -8.498], [-0.286, 10.406, -8.498], [-4.154, 4.156, -7.166], [-4.167, 8.338, -7.23], [0.005, -0.004, -7.319], [-0.002, 4.159, -7.318], [0.013, 8.285, -7.229], [-6.266, 4.169, -5.901], [-6.258, 8.307, -5.92], [2.105, 8.315, -5.92], [-2.043, 4.142, -5.901], [-2.077, 8.311, -5.891], [-2.078, 10.389, -4.298], [-6.233, 6.233, -4.298], [2.078, 6.233, -4.298], [-2.078, 2.078, -4.298], [-2.078, 6.233, -4.298], [-4.156, 2.078, -2.695], [-4.156, 6.233, -2.695], [-4.156, 10.389, -2.695], [0.0, 2.078, -2.695], [0.0, 6.233, -2.695], [-4.156, 4.156, -1.348], [-4.156, 8.311, -1.348], [0.0, 0.0, -1.348], [0.0, 4.156, -1.348], [0.0, 8.311, -1.348], [-6.233, 4.156, 0.0], [-6.233, 8.311, 0.0], [2.078, 8.311, 0.0], [-2.078, 4.156, 0.0], [-2.078, 8.311, 0.0], [-2.078, 10.389, 1.603], [-6.233, 6.233, 1.603], [2.078, 6.233, 1.603], [-2.078, 2.078, 1.603], [-2.078, 6.233, 1.603], [-4.156, 2.078, 3.206], [-4.156, 6.233, 3.206], [-4.156, 10.389, 3.206], [0.0, 2.078, 3.206], [0.0, 6.233, 3.206], [-4.156, 4.156, 4.554], [-4.156, 8.311, 4.554], [0.0, 0.0, 4.554], [0.0, 4.156, 4.554], [0.0, 8.311, 4.554], [-6.22, 4.16, 5.887], [-6.24, 8.341, 5.917], [2.062, 8.276, 5.868], [-2.075, 4.214, 5.895], [-2.072, 8.29, 5.934], [-2.078, 2.081, 7.381], [-6.164, 6.238, 7.487], [-2.254, 10.412, 7.505], [2.121, 6.266, 7.565], [-1.993, 6.228, 7.611], [-0.0, 1.876, 8.963], [-0.025, 10.28, 8.941], [-4.096, 6.305, 9.192], [-4.213, 10.149, 9.191], [0.056, 6.058, 9.251], [-4.051, 4.098, 10.15], [0.183, 3.848, 10.307], [-4.209, 12.302, 10.293], [-0.25, 9.718, 11.495], [-3.825, 6.735, 11.669], [-0.381, 6.532, 11.691], [-3.092, 9.893, 11.928], [-6.331, 4.192, 11.862], [2.113, 8.498, 11.875], [-1.715, 3.989, 11.919], [-6.196, 7.92, 11.892], [-4.05, 4.028, 12.511], [0.181, 2.266, 12.644], [1.992, 6.14, 12.687], [-1.919, 8.068, 12.727], [-4.33, 12.037, 13.812], [-4.417, 8.65, 13.94], [-5.796, 5.848, 13.939], [-2.366, 5.805, 13.955], [-2.278, 2.272, 13.963], [0.436, 4.449, 13.987], [0.458, 7.862, 14.055], [-1.52, 10.672, 14.097], [0.129, 1.978, 15.189], [-3.989, 4.09, 15.223], [2.23, 6.142, 15.254], [-1.971, 8.191, 15.303], [-3.649, 10.032, 16.494], [-1.596, 3.743, 16.521], [2.556, 8.574, 16.471], [-3.787, 6.529, 16.494], [-6.444, 7.866, 16.509], [-0.113, 9.906, 16.554], [-0.279, 6.393, 16.542], [-6.496, 4.379, 16.478], [-1.958, 8.222, 17.808], [0.125, 1.983, 17.725], [2.203, 6.144, 17.774], [-4.035, 4.065, 17.769], [0.496, 7.915, 19.066], [-5.746, 5.793, 19.036], [-1.652, 10.658, 19.061], [0.448, 4.427, 19.059], [-2.26, 5.778, 19.052], [-4.358, 12.003, 19.03], [-4.388, 8.51, 19.04], [-2.312, 2.309, 19.05], [2.204, 6.134, 20.308], [-4.038, 4.054, 20.323], [-1.954, 8.218, 20.343], [0.129, 1.974, 20.227], [-3.691, 9.954, 21.592], [-1.529, 3.815, 21.588], [2.447, 8.641, 21.589], [-3.695, 6.479, 21.594], [-6.356, 7.772, 21.593], [-0.215, 9.943, 21.599], [-0.234, 6.463, 21.598], [-6.549, 4.29, 21.586]]}}], "notes_on_the_results": {"notes": ["in cell 2 the two interfaces together are rich in the semiconductor's anions, as the search could choose among a face's endings and add atoms; a real contact with fewer to draw on could have another barrier", "in 1 of its 2 cells the two crystals have mixed, so the interface isn't abrupt: the barrier there is that of the mixed layer found, and not of the contact's own crystal and face, and the interface energy includes the heat of that reaction, as far as this thin cell and short search let it go", "the search could add or remove atoms at the chemical potentials given, as if from a reservoir, and the interface energy includes what that gained; had the two crystals been their only source, with pure elements left over or the alloy's proportions shifted, the same cells would give 0.23 J/m², or less if those elements reacted in turn", "along (001) this ordered alloy is a stack of pure planes, and the search tried only three of each face's four endings, so which parent compound's layer meets the contact, and a surplus of up to a plane, may come from that limit or from only a slight preference"]}, "run_times": ["structure search with the learned potential PET-MAD, 2 runs (149 to 190 atoms): 456 to 827 s each on 16 vCPUs (AMD EPYC, Intel Xeon).", "r²SCAN relaxation in our DFT code (190 atoms): 207 s on 60 vCPUs (AMD EPYC).", "r²SCAN single point in our DFT code (190 atoms): 1,522 s on 60 vCPUs (Intel Xeon).", "r²SCAN relaxation in our DFT code (149 atoms): 512 s on 16 vCPUs (AMD EPYC).", "r²SCAN single point in our DFT code (149 atoms): 307 s on 60 vCPUs (AMD EPYC)."]}